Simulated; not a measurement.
{"formula": "Th6AsP2S3", "space_group": "C2/m", "property": "electric field gradients and quadrupole couplings", "method": {"name": "r²SCAN", "program": "dft", "known_error": "In our tests on 74 crystals, 83 quadrupole couplings of various elements lay typically 10% from the measured ones, and within 25% four times in five, though small ones can be far off."}, "notes": ["The gradients are for atoms at rest. Vzz is the tensor's principal value of largest size. A coupling is the size of eQVzz/h, for the isotope's tabulated quadrupole moment Q (Stone, IAEA, INDC(NDS)-0833, 2021). A site's number counts its element's sites in the structure's order.", "Spin–orbit coupling is left out, which can move the gradients at and beside Th. In our tests it moved some heavy elements' by next to nothing, and Bi's in Bi₂Se₃ by over half.", "We haven't compared a gradient at Th1, Th2 and Th3 with measurement, so the known error doesn't cover it."], "caution": "Some of these results are doubtful; see the notes after them.", "structure": {"cell": {"a": 17.896, "b": 4.129, "c": 8.214, "beta": 102.57}, "sites": [["Th", "4i", 0.1675, 0, 0.5806], ["Th", "4i", 0.1693, 0, 0.0881], ["Th", "4i", 0.4981, 0, 0.7421], ["As", "2a", 0, 0, 0], ["P", "4i", 0.3327, 0, 0.6667], ["S", "2c", 0, 0, 0.5], ["S", "4i", 0.3352, 0, 0.167]], "relaxed_in": "r²SCAN", "starting_structure": "a calculated one from the Alexandria database"}, "values": {"sites": {"Th1": {"Vzz_1e21_V_per_m2": 2.27, "asymmetry": 0.42, "isotope": "229Th", "quadrupole_coupling_size_MHz": 171, "highest_NQR_line_MHz": 49.5}, "Th2": {"Vzz_1e21_V_per_m2": 1.88, "asymmetry": 0.44, "isotope": "229Th", "quadrupole_coupling_size_MHz": 142, "highest_NQR_line_MHz": 41.0}, "Th3": {"Vzz_1e21_V_per_m2": 1.43, "asymmetry": 0.07, "isotope": "229Th", "quadrupole_coupling_size_MHz": 107, "highest_NQR_line_MHz": 32.2}, "As": {"Vzz_1e21_V_per_m2": 0.73, "asymmetry": 0.11, "Vzz_axis": "at 62° to its shortest bond (to Th)", "isotope": "75As", "quadrupole_coupling_size_MHz": 5.46, "highest_NQR_line_MHz": 2.74}, "P": {"Vzz_1e21_V_per_m2": 0.28, "asymmetry": 0.21}, "S1": {"Vzz_1e21_V_per_m2": 0.65, "asymmetry": 0.59, "isotope": "33S", "quadrupole_coupling_size_MHz": 1.1, "highest_NQR_line_MHz": 0.579}, "S2": {"Vzz_1e21_V_per_m2": -0.56, "asymmetry": 0.34, "isotope": "33S", "quadrupole_coupling_size_MHz": 0.939, "highest_NQR_line_MHz": 0.478}}}, "ground_state": {"method": "r²SCAN", "program": "dft", "energy_above_hull_meV_per_atom": 6, "magnetic_order": "none"}, "notes_on_the_results": {"notes": ["At As, a coarser mesh of k-points changes the gradient by 15%.", "By Löwdin's projections, As's p orbital along the axis of Vzz holds 1.27 electrons, and the two across it 1.27 each on average. These counts move charge from anions to cations, so they compare only between sites with like neighbours, and to about 0.03 electron. In our tests an imbalance of under 0.2 electron followed the gradient poorly.", "At Th1, Th2, Th3, P, S1 and S2, a coarser mesh of k-points may change the gradient by up to a quarter, or by 0.04 × 10²¹ V/m² where it is small."]}, "run_times": {"this_property": ["r²SCAN single point with electric field gradients, 2 runs (12 atoms): 16 s (288 k-points) and 40 s (756 k-points) on 16 vCPUs (Intel Xeon).", "r²SCAN single point (12 atoms, 288 k-points): 24 s on 16 vCPUs (Intel Xeon).", "Together these used 21 vCPU-minutes."]}}